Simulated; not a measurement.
{"material": "amorphous Ta₅₀Ti₂₂Ge₂₀Nb₈ oxide", "nominal_atomic_percent": {"Ge": 6.08, "Nb": 2.43, "O": 69.6, "Ta": 15.2, "Ti": 6.69}, "how_its_cells_were_made": "The learned potential PET-MAD-S 1.6 cooled 6 melts of about 102 atoms (starting temperature 3600 to 4400 K) at 79 to 97 K/ps, with its pressure corrected to DFT's, to 45% of their starting temperature, and then to 300 K in a few ps. VASP, in r²SCAN+rVV10 without spin, then relaxed each glass's atoms and volume at 0 K. Springs kept the hot anions from pairing. So fast a quench leaves more disorder than a real glass has, and the composition may really crystallise or unmix.", "cell": "Number 3 of 6. One cell's values scatter about the glass's.", "atoms_in_the_cell": {"Ge": 6, "Nb": 3, "O": 69, "Ta": 15, "Ti": 6}, "structure": {"method": "A learned potential's quench, last relaxed in r²SCAN+rVV10 by our DFT code.", "cubic_cell_side_angstrom": 11.185, "positions_angstrom": {"Ge": [[9.08, 2.97, 3.57], [5.88, 3.38, 7.29], [1.63, 0.6, 9.69], [8.65, 10.85, 6.3], [9.91, 0.79, 8.7], [7.97, 2.93, 9.83]], "Nb": [[2.25, 3.99, 4.03], [6.28, 11.07, 11.1], [4.43, 9.05, 5.19]], "O": [[5.18, 9.61, 0.4], [3.83, 7.35, 4.96], [9.31, 3.28, 5.25], [7.57, 0.01, 4.97], [1.88, 5.07, 8.88], [2.03, 7.37, 0.2], [7.3, 3.39, 8.28], [3.97, 9.39, 8.61], [0.1, 6.33, 1.36], [0.69, 7.71, 9.1], [2.09, 0.78, 5.16], [4.86, 1.92, 4.11], [0.52, 6.18, 6.46], [1.61, 1.4, 0.05], [8.53, 6.27, 1.34], [4.46, 4.37, 7.71], [9.3, 1.82, 9.95], [5.02, 1.83, 7.13], [9.28, 7.3, 8.09], [2.47, 7.66, 7.09], [3.12, 0.95, 8.82], [4.23, 6.73, 9.28], [5.43, 3.54, 1.88], [4.19, 4.55, 3.93], [7.08, 5.28, 3.51], [9.52, 8.05, 10.64], [6.78, 2.08, 10.83], [5.89, 0.15, 9.17], [0.56, 3.96, 4.84], [2.51, 9.36, 5.07], [1.6, 10.08, 10.0], [10.66, 5.8, 10.21], [9.67, 1.37, 3.06], [4.29, 10.88, 6.22], [2.31, 4.77, 1.91], [1.95, 2.51, 2.79], [7.39, 2.45, 3.38], [10.0, 10.25, 8.98], [5.59, 8.73, 6.67], [0.4, 1.29, 8.62], [1.38, 10.16, 7.29], [10.41, 4.39, 7.75], [9.09, 9.92, 2.9], [3.2, 3.61, 10.89], [7.42, 7.83, 4.78], [6.31, 3.8, 5.69], [10.31, 11.08, 5.83], [5.03, 9.6, 3.5], [3.97, 7.25, 2.01], [8.52, 4.24, 10.79], [6.93, 0.21, 1.72], [0.45, 10.51, 3.46], [2.95, 3.2, 5.66], [8.3, 9.29, 7.02], [8.6, 0.92, 7.52], [1.89, 5.92, 4.06], [9.65, 4.17, 2.49], [9.05, 5.94, 5.71], [0.2, 8.59, 5.28], [6.8, 8.02, 2.12], [6.56, 6.48, 7.34], [9.76, 7.42, 3.37], [1.43, 8.03, 3.13], [5.43, 4.31, 10.13], [4.57, 1.13, 0.31], [7.81, 10.25, 10.5], [11.15, 8.98, 1.13], [6.8, 8.32, 9.21], [0.11, 3.65, 0.55]], "Ta": [[8.71, 8.87, 9.27], [1.74, 3.03, 0.97], [8.14, 0.25, 3.15], [8.04, 7.27, 6.52], [2.06, 8.97, 8.46], [5.08, 2.89, 0.24], [2.13, 6.7, 1.96], [0.23, 5.86, 8.44], [7.98, 6.94, 3.12], [0.85, 10.53, 5.27], [1.73, 7.43, 5.29], [3.81, 1.53, 5.53], [9.8, 5.05, 0.77], [3.8, 4.95, 9.33], [5.89, 3.81, 3.81]], "Ti": [[4.49, 11.18, 8.13], [10.37, 4.62, 5.94], [10.83, 8.94, 2.88], [0.16, 7.61, 11.11], [5.15, 8.63, 1.94], [5.46, 7.78, 8.24]]}}, "density": {"method": "The volume that VASP's r²SCAN+rVV10 gave after the learned potential's quench.", "known_error": "It was 4% from the measured density (root mean square) in 45 oxide glasses and dense films.", "g_per_cm3": 5.72}, "thermal_conductivity": {"method": "Calculated by the harmonic theory of Allen and Feldman, in r²SCAN+rVV10 without spin, by our plane-wave PAW DFT code. That relaxed the cell's atoms again at its volume, to 0.003 eV/Å, and found its force constants by perturbation theory, at 500 eV and Γ. They were interpolated to 4×4×4 wavevectors, with the long-ranged forces of the Born charges. A mode's diffusivity sums its couplings to the others by the heat flux, and we gave that sum's delta function a Gaussian's standard deviation of 1.1 meV, which is four spacings of the lower half of the modes. The modes have Bose–Einstein statistics, and the structure is frozen at every temperature. Anharmonicity, the long free paths of sound waves, any electrons' heat and a film's interfaces are left out.", "known_error": "It usually reads low, and it failed its check on films. For about 55 bulk oxide glasses at room temperature, it gave a median 0.8 of the measured value, and 0.65 to 1.1 for eight in ten. About a quarter of those were measured as diffusivities, which we multiplied by our own heat capacities. For 19 oxide and nitride films the median was 0.8 too, but that range was 0.5 to 1.6, and it predicted the changes between one laboratory's films no better than assuming none. In–Zn and In–Ga–Zn oxides read 0.45 to 0.75, and no oxide of Hf or Zr could be checked. Other temperatures are nearly unchecked, and the cold values can be much lower still, as Si₃N₄'s was at 100 K.", "at_300_k_w_per_m_k": 0.657, "along_x_y_and_z_at_300_k_w_per_m_k": [0.651, 0.612, 0.709], "by_temperature_w_per_m_k": {"100 K": 0.347, "150 K": 0.466, "200 K": 0.549, "250 K": 0.611, "300 K": 0.657, "400 K": 0.719, "500 K": 0.756, "600 K": 0.779}}, "dielectric_response": {"method": "Perturbation theory in r²SCAN+rVV10 by our DFT code, on a shifted 2×2×2 mesh, with the ions' part from the harmonic modes at Γ. One soft mode can dominate that part in a cell.", "known_error": "These weren't themselves checked against measurements. In 356 oxide cells both constants were a median 2% above those of a method in VASP, whose static constant erred by about 25% against measured oxides. That one was 1.6 to 1.8 times too high for five of nine films with much La or Zr, and only 0.4 to 0.6 of the four highest measured constants, those of Nb₂O₅, SrTa₂O₆, LaLuO₃ and a bismuth borate.", "electronic_dielectric_constant": 4.04, "static_dielectric_constant": 16.0, "mean_born_charges_e": {"Ge": 3.88, "Nb": 6.24, "O": -2.33, "Ta": 5.94, "Ti": 5.0}}, "run_times": ["r²SCAN+rVV10 relaxation, perturbation theory with a field and Allen–Feldman sums in our DFT code (99 atoms): 765 s on 16 vCPUs (AMD EPYC)."]}